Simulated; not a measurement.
{"formula": "Ni(NO3)2", "space_group": "R-3", "property": "orbital make-up of the electronic states", "method": {"name": "r²SCAN+U (U = 2.4 eV on Ni), with Löwdin's projections of the states", "program": "our DFT code", "known_error": "In our tests on eleven compounds of Cr to Ni, VASP's U, which acts on other orbitals than our DFT code's, gave the d states 1 to 9 points more of the valence edge, in one made the lowest empty state another band's, and moved the d states' centre up by up to 0.4 eV and the anion's p down by up to 0.6 in the five where those were compared, while another choice of orbitals often changes a share by 10 to 60% of itself."}, "notes": ["Our DFT code projects the states on free atoms' orbitals, made orthogonal by Löwdin's method, and our own script averages over energy, so counts and shares are approximate.", "A shell's centre is the mean energy of the middle 80% of its filled states, over all its element's atoms, and its marks are the means around their 10% and 90% points. Its count includes its share of the bonds, so a formally empty shell has one too.", "What a shell has below the lowest energy that is counted, as in the 2s bands of N, O and F, is left out, so its count can be short.", "Energies are from the valence-band top, and states are counted down to −12 eV. A shell may have gaps between its marks, so its centre is a mean and needn't be a level. Weight in a distant band can pull a mark far out, and the centre too.", "The U lowers the filled states of the shell that it acts on and raises the empty ones, so these figures depend on its size.", "The shares of the highest filled and the lowest empty state are means over any states that are degenerate with them. Those within 0.3 eV can differ, since a flatter band nearby can outweigh that state.", "The rest of the states lies in shells that aren't named, such as most elements' outer s, or in no orbital, as between the atoms. Most metals' empty p shells aren't projected on, so their neighbours' counts and shares take in part of that weight.", "The remaining notes are on the crystal's structure and ground state.", "In our tests on oxides of divalent Mn or Ni, the gap in r²SCAN with a U was mostly too narrow, by up to 1.8 eV.", "r²SCAN+U can choose the wrong magnetic order, or give one to a crystal that really has none."], "caution": "The crystal's structure or ground state is in some doubt; see the notes after the results.", "structure": {"cell": {"a": 10.371, "c": 12.689}, "sites": [["Ni", "3a", 0, 0, 0], ["Ni", "9e", 0.5, 0, 0], ["N", "6c", 0, 0, 0.3334], ["N", "18f", 0.0449, 0.2758, 0.1162], ["O", "18f", 0.0109, 0.6368, 0.6207], ["O", "18f", 0.0063, 0.883, 0.6666], ["O", "18f", 0.0331, 0.6037, 0.1425], ["O", "18f", 0.068, 0.1686, 0.1125]], "relaxed_in": "r²SCAN+U (U = 2.4 eV on Ni)", "starting_structure": "a calculated one from the Open Quantum Materials Database"}, "values": {"filled_shells": {"Ni 3d": {"electrons_per_atom": 8.2, "centre_eV": -2.82, "lower_mark_eV": -5.1, "upper_mark_eV": -1.2}, "N 2p": {"electrons_per_atom": 1.8, "centre_eV": -8.15, "lower_mark_eV": -8.8, "upper_mark_eV": -7.4}, "O 2p": {"electrons_per_atom": 4.5, "centre_eV": -3.67, "lower_mark_eV": -9.0, "upper_mark_eV": -0.9}}, "shares_within_0.3_eV_of_the_valence_band_top_percent": {"O 2p": 86, "Ni 3d": 13, "the rest": 1}, "shares_within_0.3_eV_of_the_conduction_band_bottom_percent": {"O 2p": 43, "N 2p": 28, "Ni 3d": 26, "the rest": 4}, "shares_of_the_highest_filled_state_percent": {"O 2p": 84, "Ni 3d": 15, "the rest": 1}, "shares_of_the_lowest_empty_state_percent": {"O 2p": 39, "Ni 3d": 32, "N 2p": 26, "the rest": 3}, "other_spins_edge_below_the_valence_band_top_eV": 0.62, "other_spins_edge_above_the_conduction_band_bottom_eV": 0.05, "top_and_bottom_have_opposite_spins": true}, "ground_state": {"method": "r²SCAN+U", "program": "our DFT code", "energy_above_hull_meV_per_atom": 0, "magnetic_order": "ferromagnetic", "kind_of_order_is_decided_in_this_method": false}, "notes_on_the_results": {"notes": ["The remaining notes are on the crystal's structure and ground state.", "The magnetic order is undecided, since the lowest states are too close to rank with confidence.", "The gap depends on the order: in r²SCAN+U and on the same k-points, another state, with opposed spins and no net moment, has a gap that is 0.15 eV wider."]}, "run_times": {"this_property": ["Our DFT code, r²SCAN+U single point with density of states (36 atoms, 4×4×4 k-mesh, 8×8×8 k-mesh for the density of states, spin-polarised): 91 s on 16 vCPUs (AMD EPYC)."]}}